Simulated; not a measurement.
{"subject": "GaSb with C on 3.12% of the Sb sites (5.5×10²⁰ cm⁻³)", "series": ["Dopants on 3.12% of the Sb sites of GaSb (5.5×10²⁰ cm⁻³)", "C on Sb in GaSb"], "host": {"name": "GaSb", "space_group": "F-43m", "conventional_vectors_ang": {"a": [0.0, 0.0, -6.105], "b": [0.0, 6.105, 0.0], "c": [6.105, 0.0, 0.0]}, "about": "Its lattice was relaxed beforehand in our DFT code, with r²SCAN+rVV10.", "conduction_edge_at": "Γ", "valence_edge_at": "Γ"}, "cell": {"about": "One neutral dopant in a periodic cell with the undoped lattice, so the dopants form an ordered array, all of them substitutional, with no pairs, clusters or compensating defects. It doesn't show whether so much can be dissolved, or how much of it would be active in a real sample. In particular, one neutral dopant can't form a negative DX centre by taking another's electron.", "formula": "Ga32Sb31C", "nearest_dopants_apart_ang": 12.2, "vectors_ang": [[12.209, 0.0, 0.0], [0.0, 12.209, 0.0], [0.0, 0.0, 12.209]]}, "structure": {"method": "r²SCAN in VASP 6.6.1 (our patched build), on a k-mesh of 3×3×3, through Γ, with our own optimiser. PBEsol first relaxed 6 starts with no symmetry in a cell of 64 atoms: the dopant on its site, with its neighbours moved out or in, with a bond broken in either of two ways, and shaken. r²SCAN then relaxed the lowest few there, each with the symmetry that it nearly had, and the best once more with no symmetry and a bond stretched. A form with less symmetry is taken only if it's lower by about 0.03 eV. In r²SCAN, a dopant whose valence differs from the replaced atom's began with a moment, and unless one is given lost it, or was lower without it. A hybrid's own relaxation, which wasn't run, might trap a carrier that this leaves free.", "site": "Sb site, beside 4 Ga", "point_group": "-43m", "keeps_the_site's_symmetry": true, "dopant's_move_ang": 0.0, "bonds_ang": ["Ga 2.078", "Ga 2.078", "Ga 2.078", "Ga 2.078"], "the_replaced_atom's_bonds_ang": ["Ga 2.643", "Ga 2.643", "Ga 2.643", "Ga 2.643"], "atoms_near_the_dopant_ang": ["C 0.000 0.000 0.000", "Ga -1.200 1.200 1.200", "Ga -1.200 -1.200 -1.200", "Ga 1.200 1.200 -1.200", "Ga 1.200 -1.200 1.200", "Sb -0.017 2.954 2.954", "Sb 0.017 2.954 -2.954", "Sb 0.017 -2.954 2.954", "Sb -0.017 -2.954 -2.954", "Sb 2.954 -0.017 2.954", "Sb 2.954 0.017 -2.954", "Sb 2.954 2.954 -0.017", "Sb 2.954 -2.954 0.017", "Sb -2.954 0.017 2.954", "Sb -2.954 -0.017 -2.954", "Sb -2.954 2.954 0.017", "Sb -2.954 -2.954 -0.017"]}, "lattice_strain": {"method": "r²SCAN in VASP 6.6.1 (our patched build): the doped cell's stress, less the undoped cell's and corrected for the plane waves' cutoff and the forces left on its atoms, over the host's stiffness. This is the strain that would free the cell, to first order, averaged over the dopant's orientations. It includes the free carriers' own effect. The bands below are at the undoped lattice, and the gap's further change is the undoped host's under this strain, in r²SCAN.", "known_error": "Against measured lattices, for 17 dopants in Si, Ge, diamond, GaAs, GaSb and two oxides, the median error in the strain over the dopants' density was 0.25 Å³, or 9%, with every sign right, which passed our check. In those oxides, Nb's in SrTiO₃ was 1% too large, and Sn's in In₂O₃ 37% too small. It has no layered host.", "mean_linear_strain_percent": -0.809, "linear_strain_over_the_dopants'_density_ang3": -14.72, "gap's_further_change_eV": 0.185}, "bands": {"method": "Each method is a self-consistent run in VASP 6.6.1 (our patched build) on the structure above, with a Gaussian smearing of 0.08 eV and no spin–orbit coupling. Our own script unfolds its orbitals by projecting them on the host's Bloch states. A doped cell's band edge is where most of the weight of the host's edge state has gone, so the dopant's own states may lie in the gap beyond it. Where the dopant splits degenerate states, an edge or valley is the mean of those that fold onto one k-point of the cell. Changes are from the same cell with no dopant, and an edge's own shift is against the mean potential at the cores of the host's atoms beyond the dopant's neighbours. A share on an atom is that of the weight within all the atoms' spheres. Carriers count as free where over half of their orbital (or 35%, if that gives a whole number of them) lies on the host's few states nearest the edge, or nearly all on its nearest dozen, and the edge itself holds some. Two filled orbitals that share one such state evenly count as one. The plane waves reach 430 eV, with the PAW files C_GW, Ga_d_GW and Sb_GW. The undoped host's Fermi surface for that many carriers comes from fine k-meshes of its primitive cell, in the same method, at 0 K, and gives the rigid bands' values. The unfolded band's shift and slope at 4 pairs of k-points then give the values with the dopant, and those with the same carriers in a uniform background in its place. Those points lie away from the array's Bragg planes, on HSE06's surface for the nearest of 0.5, 1, 2 or 3 carriers in the cell. An ordered array also slows an orbital just by mixing in the host's states that it folds nearby, as a random alloy wouldn't. So the slope is divided by that which the same mixture of up to 14 of the nearest would have in the rigid bands. The Fermi level and the edges keep the array's repulsion between those states, except among nearly level ones, whose mean is taken. The optical mass is ne²/ε₀ωp², with ωp unscreened, so a measured plasma edge lies lower by about √ε∞. It has no enhancement by phonons. None of these functionals has the carriers' dynamical screening, which narrows a real doped crystal's gap, and only the hybrid has part of their exchange. The absorption edge is the lowest vertical transition that the carriers don't block, whether or not it's allowed, with no excitons or band tails. The band that holds no carriers is taken to shift as its edge does. The array folds host states near the valence edge onto each other, and the dopant's self-consistent potential mixes them. The scattering potential is the root-mean-square matrix element between those that first become nearly level, about 0.30 eV from the edge and 0.52 Å⁻¹ apart, times the cell's volume. Where a second band is nearly level at the same wavevector, the mean includes the element with it too, which may be zero by symmetry. In the Born approximation the rate of scattering between them goes as its square. It isn't a mobility, and says nothing of scattering between other states. It's left out where the dopant mixes them strongly with further levels.", "known_error": "The masses missed our check against measured plasma energies: for 10 pairs of host and dopant, HSE06's median error was 32%, and the meta-GGAs' 19 to 34%. In HSE06, Mo in In₂O₃ got no mass, and counts as a miss. P in Ge was within 1%, Sn in In₂O₃ about 10% too light, C in GaAs 45% too heavy, and Nb in SrTiO₃ 65% too light. Two labs' masses for Al in ZnO themselves differ by a factor of 1.8. The rise of the absorption edge, or of the Fermi level over the valence edge, missed our check: for 10 donors in oxides and GaN, HSE06's was always above the measured one, by a median of 0.24 eV, or 82%, and the meta-GGAs' by 0.23 to 0.29 eV. It had the right order in 39 of the 41 pairs of one lab's samples that differ by over 0.05 eV. The gap's narrowing by carriers missed our check: for Si in β-Ga₂O₃ and Zn in GaAs, HSE06 gave only about 12% of that inferred from measurements, and the meta-GGAs about 5%. In our tests on F in ZnO and Al in Si, a cutoff of 620 eV with finer grids moved the meta-GGAs' change of gap, Fermi level and mass by at most 1%. For Al in 54 atoms of Si, a finer k-mesh moved HSE06's by 3%, 1% and under 1%. The array's shape matters. For 147 dopants in two shapes of cell, scaled to one concentration, r²SCAN's change of gap differed by a median of 0.012 eV (28% of it), and for one in ten by over 0.04 eV, or more than its own size. Between two shapes of cell, for 120 donors and acceptors in r²SCAN, the dopant's effect on the Fermi level differed by a median of 0.006 eV (2% of its depth), and for one in ten by over 0.04 eV (9%). Its effect on the mass differed by under 4% of the mass for nine in ten.", "r²SCAN, a meta-GGA": {"k_mesh": "5×5×5, through Γ", "spin": "It was run without spin.", "outcome": "Each dopant gives 1 free hole to the host's valence band, or 5.5×10²⁰ cm⁻³.", "conduction_edge": {"note": "It isn't well defined, since the dopant spreads its weight over levels that lie well apart.", "split_between": [{"shift_eV": -0.389, "weight_percent": 56}, {"shift_eV": 0.177, "weight_percent": 36}]}, "valence_edge": {"shift_eV": 0.007, "weight_kept_percent": 95, "on_the_dopant_percent": 1.2}, "next_valleys": [{"band": "conduction", "at": "L", "from_the_edge_when_undoped_eV": 0.194, "change_eV": null}, {"band": "conduction", "at": "0.81 of the way from Γ to X", "from_the_edge_when_undoped_eV": 0.557, "change_eV": null}], "free_holes": {"with_the_dopant": {"fermi_level_below_the_valence_edge_eV": 0.227, "optical_mass_in_electron_masses": 0.323, "unscreened_plasma_energy_eV": 1.53}, "undoped_in_a_uniform_background": {"gap_change_eV": 0.001, "fermi_level_below_the_valence_edge_eV": 0.253, "absorption_edge's_rise_eV": 0.461, "optical_mass_in_electron_masses": 0.314, "unscreened_plasma_energy_eV": 1.55}, "undoped_with_rigid_bands": {"fermi_level_below_the_valence_edge_eV": 0.254, "absorption_edge's_rise_eV": 0.461, "optical_mass_in_electron_masses": 0.313, "unscreened_plasma_energy_eV": 1.56, "states_at_the_fermi_level_per_eV_cm3": 3.4e+21}, "rigid_bands'_change_with_spin_orbit_coupling": {"fermi_level's_depth_eV": 0.173, "optical_mass_percent": 29}}, "band_at_the_fermi_surface": {"slope_over_the_undoped_band's": 0.97, "at_each_pair_of_k_points": [0.97, 0.97, 0.97, 0.97], "with_only_the_seven_nearest_put_down_to_the_array": 0.96, "with_the_array's_own_slowing": 0.92, "weight_kept_percent": 91, "on_the_dopant_percent": 0.7, "mostly_in_its_shell": "p", "on_the_replaced_atom_when_undoped_percent": 2.4}, "scattering_potential_for_holes_eV_ang3": 94.0}, "TASK, a meta-GGA made for band gaps": {"k_mesh": "5×5×5, through Γ", "spin": "It was run without spin.", "outcome": "Each dopant gives 1 free hole to the host's valence band, or 5.5×10²⁰ cm⁻³.", "conduction_edge": {"note": "It isn't well defined, since the dopant spreads its weight over levels that lie well apart.", "split_between": [{"shift_eV": -0.415, "weight_percent": 57}, {"shift_eV": 0.212, "weight_percent": 36}]}, "valence_edge": {"shift_eV": 0.014, "weight_kept_percent": 96, "on_the_dopant_percent": 1.1}, "next_valleys": [{"band": "conduction", "at": "L", "from_the_edge_when_undoped_eV": 0.225, "change_eV": null}, {"band": "conduction", "at": "0.81 of the way from Γ to X", "from_the_edge_when_undoped_eV": 0.684, "change_eV": null}], "free_holes": {"with_the_dopant": {"fermi_level_below_the_valence_edge_eV": 0.244, "optical_mass_in_electron_masses": 0.311, "unscreened_plasma_energy_eV": 1.56}, "undoped_in_a_uniform_background": {"gap_change_eV": 0.001, "fermi_level_below_the_valence_edge_eV": 0.272, "absorption_edge's_rise_eV": 0.476, "optical_mass_in_electron_masses": 0.301, "unscreened_plasma_energy_eV": 1.59}, "undoped_with_rigid_bands": {"fermi_level_below_the_valence_edge_eV": 0.272, "absorption_edge's_rise_eV": 0.476, "optical_mass_in_electron_masses": 0.3, "unscreened_plasma_energy_eV": 1.59, "states_at_the_fermi_level_per_eV_cm3": 3.2e+21}}, "band_at_the_fermi_surface": {"slope_over_the_undoped_band's": 0.97, "at_each_pair_of_k_points": [0.97, 0.97, 0.96, 0.96], "with_only_the_seven_nearest_put_down_to_the_array": 0.96, "with_the_array's_own_slowing": 0.92, "weight_kept_percent": 92, "on_the_dopant_percent": 0.7, "mostly_in_its_shell": "p", "on_the_replaced_atom_when_undoped_percent": 2.4}, "scattering_potential_for_holes_eV_ang3": 97.0}, "LAK, a meta-GGA made for gaps and bonding": {"k_mesh": "5×5×5, through Γ", "spin": "It was run without spin.", "outcome": "Each dopant gives 1 free hole to the host's valence band, or 5.5×10²⁰ cm⁻³.", "conduction_edge": {"note": "It isn't well defined, since the dopant spreads its weight over levels that lie well apart.", "split_between": [{"shift_eV": -0.424, "weight_percent": 51}, {"shift_eV": 0.131, "weight_percent": 41}]}, "valence_edge": {"shift_eV": 0.014, "weight_kept_percent": 96, "on_the_dopant_percent": 1.1}, "next_valleys": [{"band": "conduction", "at": "L", "from_the_edge_when_undoped_eV": 0.126, "change_eV": null}, {"band": "conduction", "at": "0.81 of the way from Γ to X", "from_the_edge_when_undoped_eV": 0.455, "change_eV": null}], "free_holes": {"with_the_dopant": {"fermi_level_below_the_valence_edge_eV": 0.228, "optical_mass_in_electron_masses": 0.328, "unscreened_plasma_energy_eV": 1.52}, "undoped_in_a_uniform_background": {"gap_change_eV": -0.005, "fermi_level_below_the_valence_edge_eV": 0.254, "absorption_edge's_rise_eV": 0.447, "optical_mass_in_electron_masses": 0.319, "unscreened_plasma_energy_eV": 1.54}, "undoped_with_rigid_bands": {"fermi_level_below_the_valence_edge_eV": 0.255, "absorption_edge's_rise_eV": 0.453, "optical_mass_in_electron_masses": 0.318, "unscreened_plasma_energy_eV": 1.54, "states_at_the_fermi_level_per_eV_cm3": 3.4e+21}}, "band_at_the_fermi_surface": {"slope_over_the_undoped_band's": 0.97, "at_each_pair_of_k_points": [0.97, 0.97, 0.97, 0.97], "with_only_the_seven_nearest_put_down_to_the_array": 0.96, "with_the_array's_own_slowing": 0.92, "weight_kept_percent": 91, "on_the_dopant_percent": 0.7, "mostly_in_its_shell": "p", "on_the_replaced_atom_when_undoped_percent": 2.4}, "scattering_potential_for_holes_eV_ang3": 97.0}, "no_result": {"HSE06": "It wasn't run in this cell."}}, "run_times": ["PBEsol relaxation of a doped cell in VASP, 6 runs (64 atoms): 213 to 533 s each on 16 vCPUs (AMD EPYC, Intel Xeon).", "r²SCAN relaxation of a doped cell in VASP, 2 runs (64 atoms): 1,148 to 5,600 s each on 32 vCPUs (AMD EPYC, Intel Xeon).", "r²SCAN bands of the doped cell in VASP (64 atoms): 1,608 s on 32 vCPUs (Intel Xeon).", "r²SCAN stress of the doped cell in VASP (64 atoms): 1,749 s on 32 vCPUs (AMD EPYC).", "r²SCAN stress of the undoped cell in VASP (64 atoms): 1,330 s on 32 vCPUs (Intel Xeon).", "r²SCAN bands of the undoped cell in VASP (64 atoms): 1,388 s on 32 vCPUs (AMD EPYC).", "r²SCAN bands of the undoped cell with carriers in a uniform background in VASP (64 atoms): 1,284 s on 32 vCPUs (AMD EPYC).", "TASK bands of the doped cell in VASP (64 atoms): 2,391 s on 32 vCPUs (AMD EPYC).", "TASK bands of the undoped cell in VASP (64 atoms): 1,499 s on 32 vCPUs (AMD EPYC).", "TASK bands of the undoped cell with carriers in a uniform background in VASP (64 atoms): 1,447 s on 32 vCPUs (AMD EPYC).", "LAK bands of the doped cell in VASP (64 atoms): 2,272 s on 32 vCPUs (AMD EPYC).", "LAK bands of the undoped cell in VASP (64 atoms): 1,318 s on 32 vCPUs (Intel Xeon).", "LAK bands of the undoped cell with carriers in a uniform background in VASP (64 atoms): 1,091 s on 32 vCPUs (AMD EPYC)."]}